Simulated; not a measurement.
{"formula": "PtS2Cl6", "space_group": "P-1", "property": "relaxed structure and formation energy", "method": {"name": "r²SCAN+rVV10", "program": "dft", "known_error": "On crystals of molecules or chains in our tests, it missed measured formation enthalpies by 0.07 eV per atom and volumes by 3% on average. Its competing phases and elements may have used any of our builds. Put on one zero, their energies agreed within 0.13 meV per atom in nine of ten, but about one magnetic run in fifty ended in another state."}, "notes": ["A learned potential took the relaxation's first steps, and DFT finished it. No distortion of lower symmetry was looked for, except any that an order of spins or orbitals brings, so the crystal may be unstable against one.", "The values with spin–orbit coupling rest on a further run, with no atom moved. All the others leave it out.", "The hull is built from a list of measured and predicted phases of these elements, in the same method. Most of those were relaxed by a learned potential and then loosely by DFT, which in a few left the potential's cell as it was.", "In our tests the cohesive energies of 22 transition metals missed by 0.4 eV per atom on average, and a compound carries its elements' errors in proportion.", "The cohesive energy is relative to free atoms, and not to free molecules.", "A label such as Cl1 counts that element's sites, in the structure's order.", "The formation energy is relative to fcc Pt, orthorhombic S₈ and Cl₂ molecules.", "Our list of phases has no other structure of this formula, so none was compared.", "In a crystal of molecules, the gap in r²SCAN+rVV10 was typically 35 to 45% narrower than by G₀W₀ in our tests.", "With spin–orbit coupling a gap in r²SCAN+rVV10 is usually too narrow, so it needn't be nearer the real one than the gap without."], "caution": "Some of these results are doubtful; see the notes after them.", "structure": {"cell": {"a": 4.942, "b": 5.958, "c": 7.959, "alpha": 101.44, "beta": 97.01, "gamma": 101.31}, "sites": [["Pt", "1a", 0, 0, 0], ["S", "2i", 0.2885, 0.2863, 0.2132], ["Cl", "2i", 0.0579, 0.5366, 0.2392], ["Cl", "2i", 0.2831, 0.1913, 0.4443], ["Cl", "2i", 0.3258, 0.1021, 0.8271]], "relaxed_in": "r²SCAN+rVV10", "before_relaxation": {"source": "a measured one from the Crystallography Open Database", "space_group": "P-1", "cell": {"a": 4.339, "b": 6.821, "c": 8.174, "alpha": 104.16, "beta": 98.15, "gamma": 94.42}, "sites": [["Pt", "1a", 0, 0, 0], ["S", "2i", 0.3147, 0.2395, 0.2182], ["Cl", "2i", 0.0953, 0.4893, 0.2188], ["Cl", "2i", 0.2547, 0.194, 0.4454], ["Cl", "2i", 0.3047, 0.1419, 0.8411]]}}, "values": {"formation_energy_eV_per_atom": -0.457, "energy_above_hull_meV_per_atom": 61, "cohesive_energy_eV_per_atom": 2.7, "band_gap_eV": 2.02, "gap_is_direct": true, "least_direct_gap_eV": 2.02, "density_g_per_cm3": 3.53, "volume_Å3_per_atom": 24.67, "magnetic_order": "none", "formation_energy_with_spin_orbit_eV_per_atom": -0.45, "band_gap_with_spin_orbit_eV": 1.89, "least_direct_gap_with_spin_orbit_eV": 1.89, "dimensions_of_bonding": 0, "is_polar": false, "nearest_neighbours_Å": {"S–Cl": 2.03, "Pt–S": 2.26, "Pt–Cl": 2.31}, "neighbours": {"Pt": "2 S at 2.26 Å and 2 Cl at 2.31 Å [PtS₂Cl₂ square, angles 85 to 95°]", "S": "2 Cl at 2.03 and 2.04 Å (101° apart) and 1 Pt at 2.26 Å", "Cl1": "1 S at 2.04 Å", "Cl2": "1 S at 2.03 Å", "Cl3": "1 Pt at 2.31 Å"}, "lowest_mixture_of_other_formulas": [{"formula": "PtS2Cl8", "space_group": "P2_1/c", "share_of_atoms": 0.815, "formation_energy_eV_per_atom": -0.517, "structure_is_from": "the Materials Project"}, {"formula": "PtS2Cl2", "space_group": "C2/m", "share_of_atoms": 0.185, "formation_energy_eV_per_atom": -0.523, "structure_is_by_analogy": true}], "energy_above_that_mixture_meV_per_atom": 61}, "measured": ["The calculation began from the structure of COD 1541097 (Paulus and Thiele, Zeitschrift für anorganische und allgemeine Chemie 588, 69, 1990)."], "notes_on_the_results": {"notes": ["The crystal's relaxation moved far from the starting structure.", "Its cell's a ends 14% longer than in the measured structure from which it began, which is beyond the usual error.", "The strongest bonds, judged by their lengths, form separate PtS₂Cl₆ groups, and the shortest contact between those is Cl–Cl at 3.18 Å.", "No moments survive from a start with parallel spins.", "The band gap is direct, at the zone-boundary point k = (0, 0.5, −0.5). Here k is in the reciprocal axes of the conventional cell."]}, "run_times": {"relaxation_and_ground_state": ["r²SCAN+rVV10 single point, 2 runs (9 atoms): 6 s (30 k-points) and 14 s (45 k-points, spin-polarised) on 4 vCPUs (AMD EPYC).", "r²SCAN+rVV10 relaxation, 3 runs (9 atoms): from 7 s (48 k-points, 2 steps) to 17 s (45 k-points, 14 steps) on 16 vCPUs (AMD EPYC), summing to 33 s.", "r²SCAN+rVV10 single point with band energies, 2 runs (9 atoms, 48 k-points): 9 s (bands at 185 k-points) and 9 s (bands at 47 k-points) on 16 vCPUs (AMD EPYC).", "r²SCAN+rVV10 single point with band energies (9 atoms, 48 k-points, bands at 15 k-points): 10 s on 4 vCPUs (AMD EPYC).", "r²SCAN+rVV10+SOC single point with band energies, 2 runs (9 atoms, 30 k-points): 6 s (bands at 13 k-points) and 13 s (with a search for the band edges over many further k-points) on 16 vCPUs (AMD EPYC).", "Together these used 21 vCPU-minutes."]}}